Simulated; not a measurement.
{"formula": "La8PtAs3Te4", "space_group": "R-3m", "property": "magnetic ground state among collinear orders", "method": {"name": "r²SCAN+rVV10", "program": "dft", "known_error": "On metals with no moment on V to Ni or in an f shell in our tests, it told rightly whether a magnet has a net moment or is an antiferromagnet in 4 of 7, gave moments to 7 of 18 that have no magnetic order, and made weak magnets' moments several times too large. Its competing phases and elements may have used any of our builds. Put on one zero, their energies agreed within 0.13 meV per atom in nine of ten, but about one magnetic run in fifty ended in another state."}, "notes": ["The moments are spins alone, and a site's is that within a sphere whose radius is about 0.4 of its atom's shortest bond.", "A label such as La2 counts that element's sites, in the structure's order.", "The values with spin–orbit coupling rest on a further run, with no atom moved and the spins started along c. All the others leave it out."], "caution": "Some of these results are doubtful; see the notes after them.", "structure": {"cell": {"a": 8.865, "c": 22.213}, "sites": [["La", "6c", 0, 0, 0.2583], ["La", "18h", 0.1633, 0.8367, 0.0737], ["Pt", "3a", 0, 0, 0], ["As", "9e", 0.5, 0, 0], ["Te", "3b", 0, 0, 0.5], ["Te", "9d", 0.5, 0, 0.5]], "relaxed_in": "r²SCAN+rVV10", "starting_structure": "a calculated one from the Alexandria database"}, "values": {"magnetic_order": "ferromagnetic", "kind_of_order_is_decided_in_this_method": true, "net_moment_μB_per_formula_unit": 2.11, "magnetisation_T": 0.049, "site_moments_μB": {"La2": 0.11, "Pt": 0.03}, "spin_polarisation_at_fermi_level_percent": -32, "with_spin_orbit": {"net_spin_moment_μB_per_formula_unit": 2.02}, "without_it_on_the_same_k_points": {"net_spin_moment_μB_per_formula_unit": 2.12}, "list_of_orders": [{"order": "parallel spins", "energy_meV_per_magnetic_atom": 0}, {"order": "no moments", "energy_meV_per_magnetic_atom": 16.3}]}, "ground_state": {"method": "r²SCAN+rVV10", "program": "dft", "energy_above_hull_meV_per_atom": 28}, "notes_on_the_results": {"notes": ["By their coarse meshes of k-points, the list's energies can be several meV off.", "The polarisation is averaged over about 0.1 eV, and is negative since it favours the minority spin.", "The pairs that Te bridges at over 140° are La–Te–La at 6.54 Å (180°) and 6.66 Å (180°). DFT often gives a metal weak moments that the real one lacks, so this one's may not be real.", "This is the lowest state found from seven collinear starts. The list's distances and energies, per magnetic atom, are from rougher runs with fewer k-points, on the structure relaxed from parallel spins. With the two compared states relaxed and with the full k-points, the best other state lies 14.7 meV per magnetic atom higher. The atoms that count as magnetic here are 3/4 of the La."]}}